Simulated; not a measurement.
{"material": "amorphous Sb₅Se₆₁S₃₄", "nominal_atomic_percent": {"S": 34.0, "Sb": 5.0, "Se": 61.0}, "how_its_cells_were_made": "A learned potential (a NEP) cooled 6 melts of about 100 atoms (starting temperature 1200 K) at 0.7 K/ps, under 0.3 GPa, and another, PET-MAD, annealed them. VASP, in r²SCAN+rVV10 without spin, then relaxed each glass's atoms and volume at 0 K. The melts were cooled under a load, which was chosen to bring six trial glasses near their measured densities. So fast a quench leaves more disorder than a real glass has, and the composition may really crystallise or unmix.", "cell": "Number 3 of 6. One cell's values scatter about the glass's.", "atoms_in_the_cell": {"S": 34, "Sb": 4, "Se": 61}, "structure": {"method": "A learned potential's quench, last relaxed in r²SCAN+rVV10 by our DFT code.", "cubic_cell_side_angstrom": 14.327, "positions_angstrom": {"S": [[10.13, 1.43, 6.1], [3.98, 1.2, 12.75], [9.53, 12.27, 11.59], [3.61, 12.37, 6.48], [4.98, 12.83, 0.17], [6.93, 0.23, 5.6], [7.49, 8.46, 3.11], [10.46, 6.52, 2.8], [7.81, 13.96, 3.85], [4.38, 1.47, 8.67], [11.53, 9.3, 4.1], [0.99, 2.01, 5.19], [7.55, 1.1, 13.62], [7.06, 9.18, 8.82], [9.14, 2.47, 13.23], [0.72, 1.7, 1.96], [2.87, 2.44, 13.89], [13.32, 5.81, 4.56], [7.72, 1.75, 9.49], [6.86, 6.83, 6.11], [12.34, 11.92, 0.55], [4.09, 4.81, 8.74], [10.15, 9.52, 7.26], [12.06, 1.18, 3.39], [1.87, 2.55, 3.44], [1.71, 10.09, 11.87], [12.09, 11.31, 9.32], [0.08, 13.84, 11.84], [3.88, 14.12, 9.56], [9.57, 11.08, 2.2], [13.76, 0.53, 13.48], [10.23, 13.84, 6.87], [4.95, 3.11, 5.4], [2.26, 11.33, 10.33]], "Sb": [[12.85, 7.64, 2.87], [9.95, 5.28, 10.96], [3.68, 9.62, 9.15], [10.25, 7.51, 14.19]], "Se": [[10.75, 4.58, 7.29], [0.13, 13.33, 6.81], [10.52, 1.46, 11.91], [4.57, 11.24, 3.35], [8.37, 11.19, 13.09], [1.38, 14.11, 4.97], [5.8, 13.4, 10.69], [0.84, 6.65, 13.67], [5.09, 11.11, 7.53], [5.84, 7.99, 4.41], [0.9, 8.92, 3.34], [10.43, 8.1, 5.69], [8.62, 1.39, 2.78], [5.39, 9.91, 12.03], [13.01, 11.73, 6.02], [11.89, 9.21, 8.68], [13.32, 3.82, 9.94], [7.28, 8.93, 10.97], [6.95, 1.99, 1.19], [13.2, 0.11, 10.05], [11.0, 12.68, 5.16], [3.3, 13.43, 13.16], [4.04, 3.22, 10.19], [9.44, 6.09, 8.52], [0.96, 10.52, 1.63], [12.21, 1.92, 5.52], [0.08, 1.87, 9.11], [4.36, 8.03, 13.03], [8.58, 12.48, 0.76], [6.6, 5.03, 13.24], [13.72, 12.13, 2.31], [2.04, 4.54, 7.79], [1.12, 5.52, 1.37], [4.85, 0.92, 5.15], [7.32, 13.91, 9.04], [1.21, 3.24, 12.64], [10.35, 4.53, 1.93], [4.48, 4.41, 1.89], [3.12, 6.35, 2.31], [11.66, 11.58, 11.46], [12.55, 8.6, 0.41], [6.27, 7.17, 14.13], [8.12, 10.56, 3.75], [7.34, 5.23, 11.03], [1.14, 7.51, 9.46], [9.85, 2.08, 9.65], [2.41, 5.35, 5.61], [11.11, 5.03, 14.06], [13.06, 2.67, 2.12], [11.86, 13.96, 14.3], [2.59, 11.15, 4.96], [5.89, 7.39, 7.95], [0.04, 8.83, 11.06], [12.92, 5.07, 8.0], [4.32, 9.82, 1.67], [2.12, 5.34, 12.15], [10.58, 7.74, 11.61], [0.57, 6.86, 5.64], [4.65, 13.56, 2.15], [5.9, 4.17, 3.7], [1.64, 8.99, 7.63]]}}, "density": {"method": "The volume that VASP's r²SCAN+rVV10 gave after the learned potential's quench.", "known_error": "It was about 4% under the measured density in 32 chalcogenide glasses and films.", "g_per_cm3": 3.61}, "thermal_conductivity": {"method": "Calculated by the harmonic theory of Allen and Feldman, in r²SCAN+rVV10 without spin, by our plane-wave PAW DFT code. That relaxed the cell's atoms again at its volume, to 0.003 eV/Å, and found its force constants by perturbation theory, at 300 eV and Γ. They were interpolated to 4×4×4 wavevectors, with the long-ranged forces of the Born charges. A mode's diffusivity sums its couplings to the others by the heat flux, and we gave that sum's delta function a Gaussian's standard deviation of 0.4 meV, which is four spacings of the lower half of the modes. The modes have Bose–Einstein statistics, and the structure is frozen at every temperature. Anharmonicity, the long free paths of sound waves, any electrons' heat and a film's interfaces are left out.", "known_error": "It usually reads low, and it failed its check on changes. For about 35 chalcogenide glasses and films at room temperature, it gave a median of about 0.75 of the measured value, and 0.6 to 1.15 for eight in ten. Most bulk selenides read about 0.7, as did Ge₂Sb₂Te₅, the best-measured film, while one laboratory's films and two Te-rich glasses mostly read high. It followed the changes among bulk Ge–Ga–Se glasses, but among like tellurides it did worse than assuming none. Other temperatures are unchecked, and many such glasses soften or crystallise below 600 K.", "at_300_k_w_per_m_k": 0.127, "along_x_y_and_z_at_300_k_w_per_m_k": [0.109, 0.123, 0.149], "by_temperature_w_per_m_k": {"100 K": 0.119, "150 K": 0.124, "200 K": 0.126, "250 K": 0.126, "300 K": 0.127, "400 K": 0.127, "500 K": 0.128, "600 K": 0.128}}, "dielectric_response": {"method": "Perturbation theory in r²SCAN+rVV10 by our DFT code, on one shifted k-point, with the ions' part from the harmonic modes at Γ. One soft mode can dominate that part in a cell.", "known_error": "These weren't checked against measurements, and defect levels in a quenched cell's gap can inflate them. In 99 chalcogenide cells the electronic constant was a median 6% above that of a method in VASP, and the static one 9%.", "electronic_dielectric_constant": 6.82, "static_dielectric_constant": 8.09, "mean_born_charges_e": {"S": -0.25, "Sb": 2.56, "Se": -0.03}}, "run_times": ["r²SCAN+rVV10 relaxation, perturbation theory with a field and Allen–Feldman sums in our DFT code (99 atoms): 977 s on 16 vCPUs (AMD EPYC)."]}